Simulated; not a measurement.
{"formula": "Na2RaAs4", "space_group": "C2/c", "property": "electric field gradients and quadrupole couplings", "method": {"name": "r²SCAN+rVV10", "program": "dft", "known_error": "In our tests on 74 crystals, 83 quadrupole couplings of various elements lay typically 10% from the measured ones, and within 25% four times in five, though small ones can be far off."}, "notes": ["The gradients are for atoms at rest. Vzz is the tensor's principal value of largest size. A coupling is the size of eQVzz/h, for the isotope's tabulated quadrupole moment Q (Stone, IAEA, INDC(NDS)-0833, 2021). A site's number counts its element's sites in the structure's order.", "We haven't compared a gradient at Ra with measurement, so the known error doesn't cover it.", "The values leave out spin–orbit coupling.", "The remaining notes are on the crystal's structure and ground state.", "Nearly all the compounds of Ra from which the hull is built are copies of like elements' compounds, so a missing competing phase is likelier than usual."], "caution": "Some of these results are doubtful; see the notes after them.", "structure": {"cell": {"a": 19.449, "b": 5.787, "c": 6.927, "beta": 104.35}, "sites": [["Na", "8f", 0.1996, 0.0979, 0.1446], ["Ra", "4e", 0, 0.234, 0.25], ["As", "8f", 0.1035, 0.2956, 0.7213], ["As", "8f", 0.1677, 0.4154, 0.4782]], "relaxed_in": "r²SCAN+rVV10", "starting_structure": "a guess, made by putting other elements into another crystal's structure, with its cell estimated from like compounds, by learned potentials and a fit to DFT's volumes"}, "values": {"sites": {"Na": {"Vzz_1e21_V_per_m2": -0.44, "asymmetry": 0.93, "isotope": "23Na", "quadrupole_coupling_size_MHz": 1.11, "highest_NQR_line_MHz": 0.63}, "Ra": {"Vzz_1e21_V_per_m2": 24.0, "asymmetry": 0.85}, "As1": {"Vzz_1e21_V_per_m2": -24.7, "asymmetry": 0.44, "Vzz_axis": "at 87° to its shortest bond (to As)", "isotope": "75As", "quadrupole_coupling_size_MHz": 186, "highest_NQR_line_MHz": 95.9}, "As2": {"Vzz_1e21_V_per_m2": -31.7, "asymmetry": 0.48, "Vzz_axis": "at 88° to its shortest bond (to As)", "isotope": "75As", "quadrupole_coupling_size_MHz": 238, "highest_NQR_line_MHz": 124}}}, "ground_state": {"method": "r²SCAN+rVV10", "program": "dft", "energy_above_hull_meV_per_atom": 58, "magnetic_order": "none"}, "notes_on_the_results": {"notes": ["By Löwdin's projections, As1's p orbital along the axis of Vzz holds 1.55 electrons, and the two across it 1.07 each on average; As2's p orbital along the axis of Vzz holds 1.62 electrons, and the two across it 1.04 each on average. These counts move charge from anions to cations, so they compare only between sites with like neighbours, and to about 0.03 electron. In our tests such counts followed large changes of a gradient, but not always those of about 10%.", "Where the asymmetry is near 1, Vzz's sign and axis say little.", "The remaining notes are on the crystal's structure and ground state.", "In r²SCAN+rVV10, a gap as narrow as this crystal's is often half the real one, or less."]}, "run_times": {"this_property": ["r²SCAN+rVV10 single point with electric field gradients (14 atoms, 120 k-points): 16 s on 16 vCPUs (Intel Xeon).", "r²SCAN+rVV10 single point (14 atoms, 120 k-points): 32 s on 16 vCPUs (Intel Xeon).", "Together these used 13 vCPU-minutes."]}}